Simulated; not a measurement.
{"formula": "Na3PtGa3O8", "space_group": "R-3m", "property": "band gap", "method": {"name": "HSE06, without phonons or spin–orbit coupling, but for the values that name the coupling", "program": "dft", "known_error": "We have no test on such crystals, and in our tests on nine compounds of Pd, Pt or Ir without moments, none an oxide, fluoride or chloride, HSE06 missed the measured gap by 0.3 eV on average, either way."}, "notes": ["If this gap lies between the filled and the empty d levels of Pt, excitations within that shell can absorb light far below it.", "The change that spin–orbit coupling makes to the gap is from HSE06 made self-consistent with it.", "Coordinates of k are in the reciprocal axes of the conventional cell."], "structure": {"cell": {"a": 5.996, "c": 16.063}, "sites": [["Na", "9d", 0.5, 0, 0.5], ["Pt", "3a", 0, 0, 0], ["Ga", "9e", 0.5, 0, 0], ["O", "6c", 0, 0, 0.2672], ["O", "18h", 0.1657, 0.8343, 0.6029]], "relaxed_in": "r²SCAN", "starting_structure": "a calculated one from the Alexandria database"}, "values": {"band_gap_eV": 4.33, "gap_type": "indirect", "valence_top_at": "Γ", "conduction_bottom_at": "zone-boundary point k = (0, 0.5, 1)", "least_direct_gap_eV": 4.57, "least_direct_gap_at": "zone-boundary point k = (0, 0.5, 1)", "band_gap_with_spin_orbit_eV": 4.23, "least_direct_gap_with_spin_orbit_eV": 4.4}, "ground_state": {"method": "r²SCAN", "program": "dft", "energy_above_hull_meV_per_atom": 0, "band_gap_eV": 3.05, "band_gap_with_spin_orbit_eV": 2.92, "magnetic_order": "none"}, "run_times": {"this_property": ["HSE06 single point with band energies, 2 runs (15 atoms): 12 s (25 k-points, bands at 1 k-point) and 26 s (50 k-points, bands at 2 k-points) on 16 vCPUs (Intel Xeon).", "HSE06+SOC single point with band energies (15 atoms, 25 k-points, bands at 1 k-point): 74 s on 16 vCPUs (Intel Xeon).", "Together these used 30 vCPU-minutes."]}}